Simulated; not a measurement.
{"formula": "ReB2", "space_group": "P6_3/mmc", "property": "optical response and colour of a metal", "method": {"name": "r²SCAN", "program": "dft", "known_error": "In our tests on 21 metals, its reflectance near 633 nm missed the measured one by 4 percentage points in the median, but by 19 to 28 in copper, TiN and AuAl₂, and in an earlier test by 38 in VN."}, "notes": ["The spectrum is that of independent particles, without local fields or spin–orbit coupling. The free electrons' damping isn't calculated, but taken as 0.1 eV. The transitions between bands are smeared by 0.1 eV, and their lifetimes, which would smooth peaks and dips, are left out.", "A reflectance is a flat surface's at normal incidence, and the colour is that of its mirror reflection in daylight. They and ε are means over polarisations. The film is free-standing and has that mean ε, and the sunlight is AM1.5G. The sphere is far smaller than the wavelength, and a value for a range is a mean over photon energy.", "The lowest plasmon is taken as the first energy at which ε₁ rises through zero with an ε₂ under 2, or under 5 if that zero is sharp. The strongest peak of energy loss can lie far higher."], "values": {"unscreened_plasma_energy_of_free_electrons_eV": 6.19, "least_unscreened_plasma_energy_over_polarisations_eV": 4.59, "polarisation_of_plasmon_and_onset": "along c", "lowest_plasmon_eV": 1.58, "interband_onset_eV": 1.69, "width_of_clear_window_above_plasmon_eV": 0.11, "reflectance_percent": {"450 nm": 48, "550 nm": 43, "633 nm": 37, "650 nm": 36}, "permittivity_at_633_nm": {"ε1": 16, "ε2": 6.2}, "interband_ε2": {"0.5 eV": 2.4, "0.75 eV": 1.2, "1 eV": 0.67, "1.25 eV": 0.62, "1.5 eV": 1.1, "2 eV": 7.2, "3 eV": 15, "5 eV": 15}, "colour_CIELAB": {"L*": 72, "a*": -4, "b*": -5, "C*": 6}, "sunlight_absorbed_by_an_opaque_piece_percent": 51, "daylight_through_a_10_nm_film_percent": 27, "width_of_hyperbolic_range_eV": 0.28, "absorption_of_a_small_sphere_in_water_um2_per_um3": {"400 to 700 nm": 7.8, "700 to 1350 nm": 10}, "mean_interband_ε2_from_800_to_2500_nm": 1.0}, "structure": {"cell": {"a": 2.903, "c": 7.461}, "sites": [["Re", "2c", "1/3", "2/3", 0.25], ["B", "4f", "1/3", "2/3", 0.5481]], "relaxed_in": "r²SCAN", "starting_structure": "a measured one from the Crystallography Open Database"}, "ground_state": {"method": "r²SCAN", "program": "dft", "energy_above_hull_meV_per_atom": 0, "magnetic_order": "none"}, "notes_on_the_results": {"notes": ["The free electrons' plasma energy is 6.19 eV (4.6 across c and 8.5 along c). The plasmon is given for light polarised along c, where the crystal conducts best. With the transitions between bands, the lowest plasmon lies at 1.58 eV, where that polarisation's ε₁ rises through zero and ε₂, with the free electrons' part, is 2.3. With such a loss a zero counts only if its width is under a fifth of its energy, and this one's width is 0.08 eV, which depends on the assumed damping. By axis, the lowest plasmons are: 1.19 eV across c and 1.58 eV along c.", "Up to 8 eV, the mean ε₂ of the transitions between bands has local peaks of 22 at 2.6 eV and 17 at 5.4 eV. For light polarised along c, the ε₂ of the transitions between bands first reaches 1 at 1.69 eV. It stays under 1 from the plasmon up to 1.69 eV, which is a clear window of 0.11 eV.", "At 633 nm, by axis, ε is 13 + 4.3i across c and 24 + 10i along c. Depending on the polarisation, it reflects 33% across c and 46% along c, a contrast of 13 points.", "Between 0.5 and 5 eV, a small sphere of it in water absorbs with its most prominent peak at 1.09 eV, where its cross-section for each volume is 32 μm² per μm³ and ε is −3.3 + 2.4i for the polarisation that absorbs most. The sphere's plasmon needs ε₁ near −3.5 and a small ε₂.", "From 1.26 eV to 1.54 eV the crystal is hyperbolic: ε₁ is negative for one polarisation and positive for another, and in both larger in size than ε₂. The loss matters least at 1.44 eV, where ε is 5.9 + 1.9i across c and −8.4 + 2.7i along c. Its lower end is set by the positive ε₁, and just beyond it ε is 1.7 + 1.9i across c. Its upper end is set by the negative ε₁, and just beyond it ε is −2.0 + 2.4i along c."]}, "run_times": {"this_property": ["r²SCAN single point with independent-particle optics (6 atoms, 1,350 k-points, 30 empty bands): 6.1 min on 4 vCPUs (AMD EPYC)."]}}